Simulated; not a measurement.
{"formula": "NaRe2O2F6", "space_group": "C2/m", "property": "optical response and colour of a metal", "method": {"name": "r²SCAN", "program": "dft", "known_error": "In our tests on 21 metals, its reflectance near 633 nm missed the measured one by 4 percentage points in the median, but by 19 to 28 in copper, TiN and AuAl₂, and in an earlier test by 38 in VN."}, "notes": ["The spectrum is that of independent particles, without local fields or spin–orbit coupling. The free electrons' damping isn't calculated, but taken as 0.1 eV. The transitions between bands are smeared by 0.1 eV, and their lifetimes, which would smooth peaks and dips, are left out.", "The lowest plasmon is taken as the first energy at which ε₁ rises through zero with an ε₂ under 2, or under 5 if that zero is sharp. The strongest peak of energy loss can lie far higher."], "caution": "Some of these results are doubtful; see the notes after them.", "values": {"unscreened_plasma_energy_of_free_electrons_eV": 4.19, "least_unscreened_plasma_energy_over_polarisations_eV": 0.03, "polarisation_of_plasmon_and_onset": "in the direction in which the crystal conducts best", "lowest_plasmon_eV": 3.47, "interband_onset_eV": 3.75, "width_of_clear_window_above_plasmon_eV": 0.28, "reflectance_percent": {"450 nm": 40, "550 nm": 38, "633 nm": 34, "650 nm": 48}, "permittivity_at_633_nm": {"ε1": -2.2, "ε2": 0.28}, "dip_in_reflectance": {"wavelength_nm": 630, "reflectance_percent": 34}, "interband_ε2": {"0.5 eV": 0.06, "0.75 eV": 0.14, "1 eV": 0.07, "1.25 eV": 0.27, "1.5 eV": 2.9, "2 eV": 0.03, "3 eV": 0.07, "5 eV": 0.91}, "plasmonic_quality_−ε1/ε2_at_633_nm": 7.9, "colour_CIELAB": {"L*": 68, "a*": 0, "b*": -2, "C*": 2}, "sunlight_absorbed_by_an_opaque_piece_percent": 57, "daylight_through_a_10_nm_film_percent": 81, "width_of_hyperbolic_range_eV": 3.13, "absorption_of_a_small_sphere_in_water_um2_per_um3": {"400 to 700 nm": 39, "700 to 1350 nm": 1.5}, "mean_interband_ε2_from_800_to_2500_nm": 0.5}, "structure": {"cell": {"a": 11.131, "b": 3.707, "c": 8.787, "beta": 123.66}, "sites": [["Na", "2a", 0, 0, 0], ["Re", "4i", 0.4357, 0, 0.3268], ["O", "4i", 0.065, 0, 0.6772], ["F", "4i", 0.2373, 0, 0.1306], ["F", "4i", 0.3465, 0, 0.4772], ["F", "4i", 0.5036, 0, 0.1664]], "relaxed_in": "r²SCAN", "starting_structure": "a guess, made by putting other elements into another crystal's structure, and relaxing or resizing it with learned potentials"}, "ground_state": {"method": "r²SCAN", "program": "dft", "energy_above_hull_meV_per_atom": 5, "magnetic_order": "none"}, "notes_on_the_results": {"notes": ["A reflectance is a flat surface's at normal incidence, and the colour is that of its mirror reflection in daylight. They and ε are means over polarisations. The film is free-standing, and the sunlight is AM1.5G. The sphere is far smaller than the wavelength, and a value for a range is a mean over photon energy. The dip is the lowest clear local minimum from 390 to 750 nm, and its place is only rough.", "The crystal is so anisotropic that the film is calculated from the whole tensor of ε, and not from its mean. The film's value is the daylight that passes through flat grains which are much wider than the wavelength, averaged over all their orientations, for unpolarised light that falls face on. A single crystal 10 nm thick would pass 54 to 98%, depending on its orientation. A film whose grains are far smaller than its thickness would pass 71%, by Bruggeman's effective medium. We haven't tested either model of the grains against a measured film, and grains of a size between them can give a value outside both.", "The free electrons' plasma energy is 4.19 eV (7.3 along b, 0.1 nearly perpendicular to the ab plane and 0.0 at 9° from a). The plasmon is given for light polarised in the direction in which the crystal conducts best. With the transitions between bands, the lowest plasmon lies at 3.47 eV, where that polarisation's ε₁ rises through zero and ε₂, with the free electrons' part, is 0.22.", "Up to 8 eV, the mean ε₂ of the transitions between bands has local peaks of 6.6 at 1.6 eV, 18 at 3.7 eV, 1.3 at 4.6 eV and 1.4 at 6.2 eV. For light polarised in the direction in which the crystal conducts best, the ε₂ of the transitions between bands first reaches 1 at 3.75 eV. It stays under 1 from the plasmon up to 3.75 eV, which is a clear window of 0.28 eV.", "At 633 nm, by axis, ε is −11 + 0.70i along b, 1.0 + 0.13i nearly perpendicular to the ab plane and 2.9 + 0.01i at 7° from a. Depending on the polarisation, the reflectance runs from 0 to 96%, a contrast of 96 points.", "Between 0.5 and 5 eV, a small sphere of it in water absorbs with its most prominent peak at 4.27 eV, where its cross-section for each volume is 751 μm² per μm³ and ε is −3.5 + 0.20i for the polarisation that absorbs most. The sphere's plasmon needs ε₁ near −3.5 and a small ε₂.", "From 0.3 eV, the lowest energy that is looked at, to 3.43 eV the crystal is hyperbolic: ε₁ is negative for one polarisation and positive for another, and in both larger in size than ε₂. The loss matters least at 2.16 eV, where ε is −8.0 + 0.52i along b and 2.9 + 0.00i at 3° from a. Its upper end is set by the negative ε₁, and just beyond it ε is −0.17 + 0.21i along b. The next widest such range is from 3.78 to 4.82 eV.", "Its free electrons move almost only along one direction. Such a metal often opens a gap by a Peierls distortion, which needs a larger cell or less symmetry than the relaxation allows."]}, "run_times": {"this_property": ["r²SCAN single point with independent-particle optics (11 atoms, 432 k-points, 216-point k-mesh for the optics, 107 bands, k·p interpolation between the k-points): 16 s on 16 vCPUs (AMD EPYC)."]}}